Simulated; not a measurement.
{"material": "amorphous Al₀.₆P₀.₄O₁.₁₆N₀.₅ on 4H-SiC", "family": "amorphous insulators on GaN and silicon carbide", "design": {"channel": "4H-SiC", "host": "Al", "guest": "P", "share": 0.4, "nitrogen": 0.3}, "what": "one cell of amorphous Al₀.₆P₀.₄O₁.₁₆N₀.₅", "formula": "Al27N23O51P18", "method": "Quenched from the melt with the learned potential PET-MAD, which also gave the vibrations, and relaxed with its cell in r²SCAN (our DFT code). The gap with vibrations is from one snapshot, so its difference from the gap at rest is noisy. A gap is at Γ. It passes over one filled level for every 20 anions, and up to as many empty ones that are spread over fewer than ten atoms. The optical permittivity is from r²SCAN in VASP.", "check_against_measurements": {"summary": "Barriers for holes were compared with 18 photoemission values from three groups, mostly of simple oxides on GaN. A change of insulator within one group's values was 0.63 eV off, against 1.03 eV for predicting no change, but among the metal oxides alone it was hardly better than predicting no change. Barriers for electrons failed the same check (1.6 eV off, no better than no change), and oxynitrides, the interface's own dipole and the other properties are unchecked.", "properties": {"barrier for holes": {"bar": "missed, with an error in a change of 0.63 eV, where 0.5 was allowed and predicting no change gives 1.03", "least_change_taken_as_resolved": "0.65 eV"}}, "failed": {"barrier for electrons": "an error in a change of 1.63 eV, against a bar of 0.50 and 1.60 for predicting no change"}}, "known_limit": "Against 12 measured cases on GaN and SiC, ten of this method's conduction edges were within about 0.8 eV, as often high as low. MgO's was about 3 eV too low, and that of an oxide of Al and Ti 1.5 eV too high. So a change in the barrier for electrons between insulators was no better than predicting none.", "caveats": ["By our own rule, a cell is partly crystallised if its cations' strongest Bragg peak is over half a perfect crystal's. Glassy ones have 0.15 to 0.4 of it, and some lie between.", "The hybrid's gaps of these glasses can miss those of real films by about 2 eV either way. Silica's is 9.9 eV against a measured 8.9 (Afanas'ev and Stesmans, 2000), and MgO's barriers on GaN are 2.3 eV for holes and 0.1 for electrons, against a measured 1.2 and 2.8 (Supardan and colleagues, 2019)."], "quench_ps": 13.8, "partly_crystallised": false, "density_g_cm3": 2.348, "optical_permittivity_zz": 2.534, "gap_ev": {"r2scan": 3.829, "hse06": 4.801, "dielectric_dependent_pbe0": 6.881, "dielectric_dependent_pbe0_with_vibrations": 6.602}, "cations": {"Al": {"anions_around": 4.074, "median_bond_angstrom": 1.809}, "P": {"anions_around": 3.889, "median_bond_angstrom": 1.559}}, "largest_force_left_ev_angstrom": 0.032, "structure_from_learned_potential": {"lattice_angstrom": [[11.979, 0.0, 0.0], [0.0, 11.979, 0.0], [0.0, 0.0, 11.979]], "sites_fractional": [["O", 0.2035, 0.3729, 0.6767], ["Al", 0.0738, 0.1598, 0.5054], ["O", 0.241, 0.7237, 0.0576], ["O", 0.1252, 0.0432, 0.1883], ["Al", 0.3503, 0.7842, 0.1317], ["O", 0.9908, 0.4419, 0.0799], ["Al", 0.0684, 0.0386, 0.7064], ["O", 0.5185, 0.6201, 0.2256], ["O", 0.4762, 0.0125, 0.2724], ["Al", 0.0204, 0.1116, 0.2629], ["O", 0.0433, 0.4981, 0.5643], ["O", 0.9249, 0.0639, 0.656], ["N", 0.2533, 0.6545, 0.5786], ["O", 0.6254, 0.7974, 0.1971], ["O", 0.6714, 0.2969, 0.4325], ["N", 0.918, 0.8876, 0.4774], ["N", 0.1612, 0.0627, 0.5842], ["O", 0.6465, 0.6248, 0.0601], ["Al", 0.4739, 0.6845, 0.3486], ["Al", 0.8834, 0.7352, 0.2076], ["O", 0.7009, 0.5339, 0.5182], ["O", 0.7462, 0.6653, 0.8158], ["O", 0.946, 0.5614, 0.9072], ["O", 0.2676, 0.9871, 0.4041], ["O", 0.0133, 0.2489, 0.6131], ["Al", 0.8759, 0.2094, 0.6681], ["P", 0.5493, 0.2877, 0.0389], ["O", 0.2379, 0.3565, 0.277], ["Al", 0.6226, 0.5192, 0.9507], ["Al", 0.0184, 0.2979, 0.078], ["O", 0.124, 0.5711, 0.0035], ["P", 0.6728, 0.171, 0.4398], ["N", 0.1407, 0.2891, 0.4414], ["Al", 0.9249, 0.1287, 0.9131], ["P", 0.779, 0.7868, 0.7977], ["O", 0.8044, 0.2911, 0.2139], ["N", 0.3782, 0.5029, 0.6527], ["Al", 0.036, 0.7723, 0.7862], ["O", 0.3785, 0.0522, 0.5642], ["P", 0.2072, 0.6614, 0.9527], ["O", 0.1342, 0.2345, 0.0086], ["N", 0.5419, 0.2397, 0.1618], ["O", 0.8374, 0.2019, 0.8141], ["P", 0.2368, 0.0428, 0.1304], ["N", 0.7742, 0.6878, 0.3092], ["P", 0.1688, 0.1464, 0.9205], ["O", 0.3978, 0.2168, 0.3753], ["Al", 0.3595, 0.929, 0.3076], ["N", 0.3862, 0.3636, 0.7952], ["Al", 0.7472, 0.3982, 0.5098], ["Al", 0.8522, 0.9939, 0.3891], ["O", 0.908, 0.2523, 0.9967], ["O", 0.2839, 0.4727, 0.4622], ["O", 0.2932, 0.5954, 0.888], ["N", 0.7945, 0.8326, 0.6815], ["P", 0.3731, 0.2582, 0.8727], ["Al", 0.901, 0.9167, 0.6265], ["O", 0.642, 0.1354, 0.3182], ["O", 0.3135, 0.1348, 0.1686], ["N", 0.2803, 0.8704, 0.5879], ["O", 0.7828, 0.1099, 0.4645], ["O", 0.8803, 0.5394, 0.6795], ["Al", 0.4402, 0.1737, 0.5152], ["P", 0.9935, 0.5568, 0.0237], ["O", 0.0353, 0.8948, 0.7085], ["N", 0.7444, 0.4428, 0.8929], ["N", 0.7231, 0.9136, 0.3408], ["P", 0.3327, 0.3737, 0.6651], ["O", 0.9839, 0.765, 0.3103], ["O", 0.9939, 0.0961, 0.4034], ["Al", 0.9006, 0.3708, 0.2852], ["Al", 0.784, 0.3036, 0.9185], ["Al", 0.301, 0.3279, 0.4225], ["N", 0.458, 0.2231, 0.9606], ["N", 0.0347, 0.2609, 0.2307], ["N", 0.4709, 0.7572, 0.0576], ["O", 0.0393, 0.6698, 0.6842], ["O", 0.588, 0.7594, 0.3992], ["O", 0.8398, 0.4457, 0.3932], ["Al", 0.4417, 0.1633, 0.2446], ["P", 0.5606, 0.6948, 0.1249], ["O", 0.7953, 0.3109, 0.6126], ["Al", 0.853, 0.8699, 0.9728], ["P", 0.9806, 0.7764, 0.4391], ["O", 0.4322, 0.6129, 0.4662], ["N", 0.1104, 0.7844, 0.4689], ["O", 0.0379, 0.4424, 0.3138], ["P", 0.3377, 0.5635, 0.5366], ["O", 0.2181, 0.0432, 0.0015], ["N", 0.9231, 0.6614, 0.4986], ["N", 0.0674, 0.1027, 0.8486], ["O", 0.5274, 0.5698, 0.8572], ["N", 0.8409, 0.8541, 0.1235], ["O", 0.5804, 0.1325, 0.5191], ["O", 0.8999, 0.0313, 0.2365], ["N", 0.8909, 0.0166, 0.0065], ["Al", 0.0966, 0.3663, 0.5772], ["Al", 0.8241, 0.5412, 0.8165], ["Al", 0.6271, 0.9947, 0.2549], ["P", 0.6864, 0.7876, 0.3202], ["N", 0.3699, 0.2939, 0.5688], ["O", 0.7293, 0.8579, 0.8928], ["O", 0.6742, 0.2483, 0.0085], ["O", 0.1448, 0.7432, 0.8783], ["N", 0.2707, 0.1837, 0.8451], ["N", 0.7107, 0.0487, 0.1382], ["O", 0.5419, 0.4132, 0.0249], ["Al", 0.7972, 0.5906, 0.4278], ["Al", 0.4051, 0.5319, 0.8067], ["O", 0.9145, 0.7856, 0.8682], ["O", 0.9477, 0.6424, 0.1049], ["Al", 0.6965, 0.2026, 0.1722], ["P", 0.8293, 0.9896, 0.126], ["P", 0.9704, 0.5937, 0.6072], ["P", 0.267, 0.9948, 0.5375], ["P", 0.1162, 0.3408, 0.313], ["P", 0.2106, 0.7699, 0.5442], ["O", 0.2929, 0.9289, 0.1632], ["O", 0.3734, 0.7837, 0.2882]]}, "structure_after_r2scan": {"lattice_angstrom": [[12.165, 0.284, 0.188], [0.284, 11.978, -0.076], [0.188, -0.076, 11.775]], "sites_fractional": [["O", 0.1947, 0.3838, 0.6855], ["Al", 0.0783, 0.1626, 0.5099], ["O", 0.2394, 0.7222, 0.0596], ["O", 0.1267, 0.0455, 0.1878], ["Al", 0.349, 0.7783, 0.1296], ["O", 0.9986, 0.4411, 0.0752], ["Al", 0.072, 0.0344, 0.7059], ["O", 0.5248, 0.6172, 0.2258], ["O", 0.4775, 0.014, 0.2638], ["Al", 0.0172, 0.11, 0.2693], ["O", 0.05, 0.5007, 0.5531], ["O", 0.932, 0.0677, 0.6556], ["N", 0.246, 0.6494, 0.5629], ["O", 0.6272, 0.7914, 0.1919], ["O", 0.6665, 0.3034, 0.4438], ["N", 0.9105, 0.8895, 0.4762], ["N", 0.1659, 0.0615, 0.5852], ["O", 0.649, 0.6187, 0.0535], ["Al", 0.4743, 0.6843, 0.35], ["Al", 0.8828, 0.734, 0.2105], ["O", 0.6999, 0.5417, 0.529], ["O", 0.7536, 0.67, 0.8125], ["O", 0.9514, 0.5577, 0.9026], ["O", 0.2694, 0.9927, 0.3955], ["O", 0.0164, 0.2534, 0.6234], ["Al", 0.8807, 0.2128, 0.6719], ["P", 0.5507, 0.2876, 0.0339], ["O", 0.2293, 0.3509, 0.2707], ["Al", 0.6223, 0.5157, 0.9443], ["Al", 0.021, 0.297, 0.0792], ["O", 0.1249, 0.5733, 0.0012], ["P", 0.6644, 0.1777, 0.4462], ["N", 0.1389, 0.2924, 0.4439], ["Al", 0.932, 0.1274, 0.9169], ["P", 0.7822, 0.7918, 0.8025], ["O", 0.7984, 0.2928, 0.2199], ["N", 0.3713, 0.4994, 0.6494], ["Al", 0.0378, 0.7709, 0.7855], ["O", 0.3795, 0.0432, 0.5575], ["P", 0.2073, 0.6612, 0.9525], ["O", 0.1383, 0.2333, 0.0083], ["N", 0.5374, 0.2415, 0.1589], ["O", 0.8444, 0.2013, 0.8194], ["P", 0.2382, 0.0421, 0.1284], ["N", 0.7734, 0.6887, 0.3136], ["P", 0.1747, 0.1437, 0.9178], ["O", 0.3933, 0.2136, 0.3734], ["Al", 0.3661, 0.9297, 0.3007], ["N", 0.3769, 0.3642, 0.7968], ["Al", 0.7444, 0.4028, 0.5177], ["Al", 0.8339, 0.9873, 0.3906], ["O", 0.9121, 0.2517, 0.003], ["O", 0.2987, 0.4704, 0.4479], ["O", 0.2968, 0.5939, 0.8878], ["N", 0.7966, 0.8477, 0.6892], ["P", 0.3752, 0.2552, 0.8711], ["Al", 0.9028, 0.9232, 0.6288], ["O", 0.6314, 0.1442, 0.3236], ["O", 0.3119, 0.1334, 0.1635], ["N", 0.2832, 0.8632, 0.5691], ["O", 0.7727, 0.1099, 0.4648], ["O", 0.8879, 0.5337, 0.6772], ["Al", 0.4319, 0.1695, 0.5162], ["P", 0.9967, 0.5553, 0.02], ["O", 0.0356, 0.8935, 0.7083], ["N", 0.7511, 0.444, 0.8924], ["N", 0.7115, 0.9128, 0.341], ["P", 0.3214, 0.3748, 0.6682], ["O", 0.9839, 0.7585, 0.3093], ["O", 0.9991, 0.1039, 0.4117], ["Al", 0.897, 0.3656, 0.2889], ["Al", 0.7901, 0.3051, 0.924], ["Al", 0.2945, 0.3251, 0.4191], ["N", 0.4675, 0.2234, 0.951], ["N", 0.028, 0.2607, 0.2349], ["N", 0.472, 0.7512, 0.0556], ["O", 0.0375, 0.6664, 0.6844], ["O", 0.5805, 0.763, 0.3979], ["O", 0.8375, 0.4446, 0.4002], ["Al", 0.4363, 0.1642, 0.2371], ["P", 0.5628, 0.6909, 0.1226], ["O", 0.7962, 0.3113, 0.6158], ["Al", 0.8548, 0.8702, 0.9775], ["P", 0.9774, 0.7765, 0.4392], ["O", 0.4366, 0.6109, 0.4682], ["N", 0.1018, 0.791, 0.4725], ["O", 0.0312, 0.4437, 0.3133], ["P", 0.3394, 0.5594, 0.5297], ["O", 0.2224, 0.039, 0.9976], ["N", 0.9214, 0.664, 0.5007], ["N", 0.0753, 0.1015, 0.8487], ["O", 0.5313, 0.5597, 0.8446], ["N", 0.8445, 0.8573, 0.1302], ["O", 0.5734, 0.142, 0.5285], ["O", 0.8989, 0.0315, 0.2452], ["N", 0.897, 0.0148, 0.0093], ["Al", 0.0939, 0.3679, 0.584], ["Al", 0.8292, 0.5419, 0.817], ["Al", 0.6261, 0.0036, 0.2554], ["P", 0.6799, 0.7865, 0.3185], ["N", 0.3533, 0.2878, 0.5719], ["O", 0.7306, 0.8577, 0.9056], ["O", 0.6775, 0.2497, 0.0087], ["O", 0.146, 0.7437, 0.8771], ["N", 0.2791, 0.179, 0.846], ["N", 0.7166, 0.0558, 0.1441], ["O", 0.5403, 0.413, 0.0193], ["Al", 0.7964, 0.5935, 0.4357], ["Al", 0.4086, 0.5268, 0.8026], ["O", 0.9168, 0.7838, 0.8705], ["O", 0.9446, 0.6412, 0.1024], ["Al", 0.6931, 0.2096, 0.1768], ["P", 0.8344, 0.9926, 0.1314], ["P", 0.9734, 0.5933, 0.6049], ["P", 0.2697, 0.9915, 0.5305], ["P", 0.1105, 0.341, 0.3138], ["P", 0.2086, 0.7682, 0.5317], ["O", 0.2979, 0.9282, 0.1591], ["O", 0.3732, 0.7828, 0.2878]]}, "run_times": ["r²SCAN and HSE06 on the channel's crystal in our DFT code (8 atoms): 8 s on 16 vCPUs (Intel Xeon).", "melt, quench and vibrations of the glass with PET-MAD, 6 runs (119 atoms): 1,850 to 2,402 s each on 4 vCPUs (AMD EPYC).", "r²SCAN relaxation of the glass in our DFT code, with no result: 1,349 s on 16 vCPUs (Intel Xeon).", "r²SCAN relaxation of the glass in our DFT code, 5 runs (119 atoms): 199 to 255 s each on 16 vCPUs (AMD EPYC, Intel Xeon).", "levels of the glass in our DFT code, once with HSE06 and twice with dielectric-dependent PBE0, 5 runs (119 atoms): 127 to 495 s each on 16 vCPUs (AMD EPYC, Intel Xeon).", "melt and quench of the insulator on the channel with PET-MAD, 10 runs (298 atoms): 1,329 to 3,364 s each on 16 vCPUs (AMD EPYC).", "r²SCAN relaxation of the stack in our DFT code, 10 runs (394 atoms): 224 to 762 s each on 16 vCPUs (AMD EPYC, Intel Xeon)."]}